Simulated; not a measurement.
{"formula": "Sr2Ga3", "space_group": "Fdd2", "property": "Bader charges", "method": {"name": "r²SCAN, with Bader's analysis of the density", "program": "our DFT code", "known_error": "In our tests on over 100 crystals, our DFT code's and VASP's mean charges of an element differed by 0.01 e in the median, and by about 0.3 e at most, in perchlorates, where our DFT code's match a calculation with all the electrons."}, "notes": ["Sites are numbered by element in the order of the structure's list, and are given only where an element's atoms differ by 0.05 e or more.", "A Bader charge is not an oxidation state: in a salt it's usually smaller, and in an alloy it also counts how the atoms share the space.", "Our own script averages the atoms' charges, and gives any maximum of the density on a bond between two like atoms of a non-metal or metalloid to those atoms.", "Electrons between the atoms, as in an electride, count as an atom's unless the density has a maximum there."], "values": {"mean_charges_e": {"Sr": 1.29, "Ga": -0.86}, "charges_of_unlike_sites_e": {"Ga1": -0.78, "Ga2": -0.9}, "mean_basin_volumes_Å3": {"Sr": 21.1, "Ga": 29.6}}, "structure": {"cell": {"a": 10.48, "b": 15.791, "c": 6.333}, "sites": [["Sr", "16b", 0.081, 0.1984, 0], ["Ga", "8a", 0, 0, 0.2338], ["Ga", "16b", 0.0785, 0.1247, 0.5091]], "relaxed_in": "r²SCAN", "starting_structure": "a calculated one from the Alexandria database"}, "ground_state": {"method": "r²SCAN", "program": "our DFT code", "energy_above_hull_meV_per_atom": 98, "magnetic_order": "none"}, "notes_on_the_results": {"notes": ["The remaining notes are on the crystal's structure and ground state.", "Another structure of this formula, one from Alexandria in space group Cmcm, lies 89 meV per atom below the crystal."]}, "run_times": {"this_property": ["Our DFT code, r²SCAN single point with Bader charges (10 atoms, 384 k-points): 1.9 min on 4 vCPUs (Intel Xeon)."]}}